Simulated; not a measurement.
{"formula": "Ti2Fe2Zn", "space_group": "Immm", "property": "relaxed structure and formation energy", "method": {"name": "r²SCAN", "program": "dft", "known_error": "On magnetic metals in our tests, it missed measured formation enthalpies by 0.08 eV per atom and volumes by 2% on average. Its competing phases and elements may have used any of our builds. Put on one zero, their energies agreed within 0.13 meV per atom in nine of ten, but about one magnetic run in fifty ended in another state."}, "notes": ["A learned potential took the relaxation's first steps, and DFT finished it. No distortion of lower symmetry was looked for, except any that an order of spins or orbitals brings, so the crystal may be unstable against one.", "The hull is built from a list of measured and predicted phases of these elements, in the same method. Most of those were relaxed by a learned potential and then loosely by DFT, which in a few left the potential's cell as it was.", "In our tests the cohesive energies of 22 transition metals missed by 0.4 eV per atom on average, and a compound carries its elements' errors in proportion.", "The states at the Fermi level are averaged over about 0.1 eV.", "The formation energy is relative to ω-Ti (lower in r²SCAN than its usual form), ferromagnetic bcc Fe and hcp Zn.", "Our list of phases has no other structure of this formula, so none was compared.", "r²SCAN puts the magnetic metals Cr, Fe and Co too low in energy beside many of their compounds, so one that has been made can seem unstable, most of all where that element is among its competing phases. In our tests, the formation energies of CoSb, Co₂P, Zr₂Co, HfCo₂, FeGe, FeSi and Cr₃Si lay about 0.1 to 0.2 eV per atom above measured ones, but those of Pt's alloys with Cr or Fe (CrPt₃, FePt, FePt₃ and Fe₃Pt) lay about as far below.", "r²SCAN can give a metal moments that are too large, or that the real one lacks, and can choose the wrong order."], "structure": {"cell": {"a": 4.031, "b": 5.023, "c": 7.055}, "sites": [["Ti", "4i", 0, 0, 0.2972], ["Fe", "4g", 0, 0.2817, 0], ["Zn", "2b", 0, 0.5, 0.5]], "relaxed_in": "r²SCAN", "before_relaxation": {"source": "a guess, made by putting other elements into a structure that a learned potential had relaxed, and scaling its cell", "space_group": "Immm", "cell": {"a": 3.88, "b": 5.044, "c": 7.136}, "sites": [["Ti", "4i", 0, 0, 0.2939], ["Fe", "4g", 0, 0.2783, 0], ["Zn", "2b", 0, 0.5, 0.5]]}}, "values": {"formation_energy_eV_per_atom": -0.001, "energy_above_hull_meV_per_atom": 243, "cohesive_energy_eV_per_atom": 4.03, "band_gap_eV": 0.0, "states_at_fermi_level_per_eV_per_atom": 0.81, "unenhanced_sommerfeld_coefficient_mJ_per_K2_per_mol_of_atoms": 1.9, "density_g_per_cm3": 6.34, "volume_Å3_per_atom": 14.29, "magnetic_order": "ferrimagnetic", "kind_of_order_is_decided_in_this_method": true, "net_moment_μB_per_formula_unit": 1.53, "dimensions_of_bonding": 3, "is_polar": false, "nearest_neighbours_Å": {"Fe–Fe": 2.19, "Fe–Zn": 2.46, "Ti–Fe": 2.53}, "neighbours": {"Ti": "6 Fe (2 at 2.53 and 4 at 2.70 Å), 5 Ti (1 at 2.86 and 4 at 3.29 Å) and 4 Zn (2 at 2.89 and 2 at 2.91 Å)", "Fe": "2 Fe at 2.19 and 2.83 Å, 2 Zn at 2.46 Å and 6 Ti (2 at 2.53 and 4 at 2.70 Å)", "Zn": "4 Fe at 2.46 Å and 8 Ti (4 at 2.89 and 4 at 2.91 Å)"}, "lowest_mixture_of_other_formulas": [{"formula": "TiFe", "space_group": "Pm-3m", "share_of_atoms": 0.4, "formation_energy_eV_per_atom": -0.228, "structure_is_from": "the Materials Project"}, {"formula": "TiFe2", "space_group": "Fd-3m", "share_of_atoms": 0.3, "formation_energy_eV_per_atom": -0.218, "structure_is_by_analogy": true}, {"formula": "TiZn2", "space_group": "P6_3/mmc", "share_of_atoms": 0.3, "formation_energy_eV_per_atom": -0.29, "structure_is_from": "the Materials Project"}], "energy_above_that_mixture_meV_per_atom": 243}, "notes_on_the_results": {"notes": ["The TiFe₂ in the mixture lies 7 meV per atom below a measured form, which is in space group P6_3/mmc (COD 1539904)."]}, "run_times": {"relaxation_and_ground_state": ["The learned potential PET-OMat, first guess at the structure, which DFT may not use (5 atoms): 13 s on 4 vCPUs (AMD EPYC).", "r²SCAN single point, 2 runs (5 atoms, spin-polarised): 17 s (144 k-points) and 33 s (576 k-points, light settings) on 4 vCPUs (AMD EPYC).", "r²SCAN relaxation, 7 runs (spin-polarised): from 12 s (5 atoms, 576 k-points, 7 steps) to 42 s (10 atoms, 288 k-points, 7 steps) on 16 vCPUs (AMD EPYC), summing to 2.9 min.", "r²SCAN relaxation (5 atoms, 576 k-points, 7 steps): 20 s on 4 vCPUs (AMD EPYC).", "r²SCAN single point, 12 runs: from 8 s (5 atoms, 600 k-points, light settings) to 29 s (5 atoms, 1,296 k-points, spin-polarised) on 4 vCPUs (AMD EPYC), summing to 3.8 min.", "r²SCAN single point, 14 runs (10 atoms, spin-polarised): from 8 s (300 k-points, light settings) to 17 s (648 k-points) on 16 vCPUs (AMD EPYC), summing to 2.5 min.", "r²SCAN single point with band energies (5 atoms, 1,296 k-points, bands at 476 k-points, spin-polarised): 13 s on 16 vCPUs (AMD EPYC).", "Together these used 1.8 vCPU-hours."]}}